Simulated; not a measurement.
{"material": "amorphous Si₄₉H₂₄N₁₅C₁₂ at 2.322 g/cm³", "family": "covalent amorphous films", "design": {"base": "Si", "second": "N", "second_percent": 15, "third": "C", "third_percent": 12, "fourth": "H", "fourth_percent": 24, "packing": 96}, "nominal_atomic_percent": {"C": 12.0, "H": 24.0, "N": 15.0, "Si": 49.0}, "method": "One cell of this glass, which learned potentials quenched from the melt and DFT then relaxed. One cell's values scatter about the glass's. Springs hindered gas molecules from forming while it was hot, and where there is Si they also hinder any O from bonding to C or H. The density is an input. So fast a quench leaves far more dangling bonds than a real film has, and the composition may really crystallise or unmix. VASP then calculated the cells in r²SCAN+rVV10 at one k-point, without spin. A cell counts as relaxed if no force is over 0.15 eV/Å. A learned potential proposes how the ions follow a strain or a field, and directions in which it slides are pinned. That can leave one cell's modulus a fifth too high. The moduli are Voigt's averages, an upper bound. Neighbours are counted within 0.4 Å of the sum of their covalent radii but not across four-membered rings, and their means are over the atoms other than hydrogen. The mean bond length averages each kind of bond's median, and leaves out bonds to hydrogen. The formation energy is from the elements' crystals and molecules, whose runs had their own cutoff and k-meshes, with no correction. The electrons' responses are plain r²SCAN's. The spectrum is of independent electrons on a finer mesh, with the empty bands raised by HSE06's shift. The index is at 633 nm, from ε∞ in a finite field, with that spectrum's dispersion. A defect's absorption can pull a cell's index below √ε∞.", "check_against_measurements": {"summary": "Against measurements on deposited films, at their measured densities, this method's mean error, and its root-mean-square error in a change, were: Young's modulus 15% high and 31% (9 cases, and 4 with no value); index 31% high and 76% (10 cases, and 7 with no value); dielectric constant κ 4% low and 23% (13 cases, and 1 with no value). Over amorphous materials of all sorts, they were 1% high and 2% for 50 bond lengths, and 1% high and 13% for 53 coordination numbers. The index did no better than predicting no change. No formation energy or thermal conductivity was compared.", "properties": {"Young's modulus": {"bar": "missed, with an error in a change of 31%, against a bar of 22% and 143% for predicting no change", "least_change_taken_as_resolved": "37%"}, "dielectric constant κ": {"bar": "missed, with an error in a change of 23%, against a bar of 15% and 40% for predicting no change", "least_change_taken_as_resolved": "27%"}, "mean bond length": {"bar": "missed, with an error in a change of 2.7% among films, against a bar of 2% and 22% for predicting no change", "least_change_taken_as_resolved": "4%"}, "mean coordination number": {"bar": "missed, with an error in a change of 13% (15% among films), against a bar of 10% and 69% for predicting no change", "least_change_taken_as_resolved": "17%"}}, "failed": {"refractive index": "an error in a change of 76%, against a bar of 3.5% and 18% for predicting no change"}}, "atoms_in_the_cell": {"C": 14, "H": 28, "N": 18, "Si": 58}, "density_g_per_cm3": 2.322, "youngs_modulus_gpa": 106.23, "mean_coordination": 3.8, "mean_bond_length_angstrom": 2.041, "formation_energy_ev_per_atom": -0.132, "pressure_gpa": 0.615, "bulk_modulus_gpa": 76.352, "shear_modulus_gpa": 41.885, "hse06_gap_between_levels_at_gamma_ev": 0.317, "failures": ["It gave no response to a field. Its gap in r²SCAN is under 0.25 eV, which is too narrow for a finite field."], "structure_from_the_learned_potential": {"cubic_cell_side_angstrom": 11.411, "positions_angstrom": {"C": [[4.429, 0.167, 3.239], [5.215, 2.124, 11.201], [4.742, 11.05, 4.458], [7.17, 1.519, 2.164], [7.884, 4.978, 3.555], [8.159, 0.75, 11.305], [7.896, 3.164, 0.658], [10.356, 0.479, 3.323], [1.793, 8.319, 5.416], [7.986, 1.728, 0.938], [1.666, 9.823, 5.768], [11.281, 3.677, 2.029], [4.001, 5.018, 10.787], [9.49, 5.772, 0.057]], "H": [[11.159, 4.752, 1.921], [0.466, 6.759, 10.827], [8.356, 3.792, 1.418], [9.426, 0.59, 3.876], [8.483, 5.822, 11.059], [10.243, 1.148, 2.465], [10.839, 3.402, 2.991], [7.456, 5.442, 2.67], [11.162, 0.876, 3.939], [0.461, 0.96, 0.783], [7.591, 1.969, 3.071], [9.441, 5.485, 1.1], [8.116, 8.255, 3.776], [8.895, 5.353, 3.725], [9.962, 6.746, 11.398], [3.905, 9.841, 10.254], [10.16, 10.396, 10.874], [6.184, 6.014, 0.569], [1.722, 10.428, 4.857], [8.654, 7.189, 1.758], [5.384, 8.276, 10.872], [10.075, 5.039, 10.917], [6.869, 0.503, 2.376], [10.709, 3.193, 1.236], [1.485, 5.232, 0.413], [7.681, 10.697, 3.573], [8.187, 3.489, 11.075], [7.947, 3.904, 3.414]], "N": [[3.093, 1.346, 9.52], [1.825, 8.844, 0.07], [2.949, 0.108, 0.666], [7.832, 9.192, 10.915], [1.877, 1.649, 2.829], [4.12, 6.611, 2.041], [10.969, 6.381, 5.009], [5.623, 10.721, 0.476], [0.936, 10.234, 2.188], [9.207, 9.755, 1.785], [6.402, 8.509, 1.884], [2.51, 4.51, 2.874], [2.377, 2.87, 0.493], [5.185, 4.081, 2.019], [10.712, 8.932, 3.917], [3.661, 9.225, 1.983], [1.389, 7.408, 2.652], [4.817, 8.147, 4.321]], "Si": [[8.334, 8.613, 9.303], [2.261, 4.326, 10.944], [3.667, 2.515, 8.309], [1.508, 7.644, 10.293], [9.741, 7.176, 6.129], [2.558, 10.219, 10.734], [5.641, 1.593, 7.079], [8.886, 10.39, 0.212], [1.654, 3.22, 2.053], [10.654, 10.156, 2.741], [4.086, 3.844, 3.376], [9.292, 2.511, 6.116], [6.863, 4.52, 8.771], [4.917, 7.587, 8.385], [6.887, 5.315, 5.084], [3.427, 6.383, 9.606], [10.168, 7.319, 8.48], [0.36, 5.339, 6.284], [4.849, 8.097, 2.585], [3.378, 7.361, 4.948], [10.511, 5.0, 8.284], [8.51, 10.788, 8.252], [0.902, 3.741, 9.11], [3.396, 1.67, 11.193], [11.296, 1.409, 6.931], [6.221, 11.271, 8.554], [5.015, 3.642, 9.926], [11.372, 1.555, 9.277], [9.851, 9.347, 5.407], [6.28, 9.115, 0.256], [1.66, 3.166, 6.915], [4.837, 9.685, 7.49], [4.875, 5.467, 0.989], [6.405, 3.711, 6.659], [3.95, 0.786, 5.751], [2.684, 6.233, 2.986], [8.817, 3.274, 8.333], [4.652, 4.701, 5.481], [7.908, 0.639, 6.376], [1.836, 0.169, 9.054], [6.2, 0.55, 10.798], [3.397, 1.662, 3.704], [3.701, 6.121, 7.083], [5.512, 9.495, 5.211], [6.106, 2.84, 1.27], [1.644, 7.189, 6.937], [7.46, 7.162, 6.201], [0.471, 7.703, 4.196], [1.459, 0.396, 1.703], [7.715, 10.238, 4.979], [1.938, 8.841, 1.785], [8.129, 8.423, 2.317], [7.045, 6.857, 8.456], [0.632, 8.649, 8.418], [0.081, 10.393, 6.718], [9.075, 1.225, 9.651], [4.307, 10.766, 1.606], [2.788, 10.677, 7.048]]}}, "structure_relaxed_by_dft": {"cubic_cell_side_angstrom": 11.411, "positions_angstrom": {"C": [[4.419, 0.161, 3.198], [5.23, 2.118, 11.208], [4.732, 11.021, 4.422], [7.138, 1.508, 2.203], [7.849, 5.07, 3.53], [8.151, 0.721, 11.323], [7.904, 3.159, 0.691], [10.353, 0.496, 3.32], [1.821, 8.312, 5.412], [7.999, 1.708, 0.982], [1.688, 9.821, 5.77], [11.275, 3.686, 2.01], [4.01, 5.04, 10.796], [9.473, 5.772, 0.066]], "H": [[11.172, 4.766, 1.9], [0.447, 6.761, 10.903], [8.399, 3.777, 1.44], [9.406, 0.577, 3.856], [8.473, 5.823, 11.041], [10.239, 1.156, 2.45], [10.829, 3.408, 2.974], [7.437, 5.489, 2.611], [11.144, 0.906, 3.955], [0.434, 0.935, 0.747], [7.578, 1.923, 3.123], [9.393, 5.492, 1.112], [8.135, 8.202, 3.779], [8.85, 5.479, 3.71], [9.95, 6.747, 11.405], [3.904, 9.818, 10.214], [10.211, 10.379, 10.912], [6.224, 6.009, 0.59], [1.74, 10.43, 4.853], [8.643, 7.191, 1.699], [5.396, 8.228, 10.856], [10.074, 5.027, 10.95], [6.791, 0.501, 2.399], [10.709, 3.197, 1.21], [1.508, 5.243, 0.442], [7.736, 10.735, 3.547], [8.172, 3.482, 11.098], [7.947, 3.988, 3.424]], "N": [[3.109, 1.349, 9.511], [1.814, 8.85, 0.063], [2.941, 0.095, 0.627], [7.854, 9.166, 10.921], [1.872, 1.641, 2.794], [4.135, 6.604, 2.054], [10.976, 6.403, 5.037], [5.621, 10.704, 0.433], [0.942, 10.237, 2.18], [9.221, 9.738, 1.8], [6.408, 8.528, 1.886], [2.51, 4.503, 2.88], [2.394, 2.877, 0.484], [5.17, 4.069, 2.016], [10.732, 8.945, 3.926], [3.67, 9.211, 1.947], [1.4, 7.41, 2.647], [4.81, 8.14, 4.313]], "Si": [[8.28, 8.603, 9.277], [2.271, 4.341, 10.952], [3.704, 2.522, 8.303], [1.484, 7.62, 10.31], [9.716, 7.169, 6.143], [2.559, 10.199, 10.694], [5.626, 1.663, 7.059], [8.908, 10.37, 0.222], [1.647, 3.22, 2.041], [10.665, 10.168, 2.751], [4.081, 3.819, 3.369], [9.193, 2.522, 6.153], [6.867, 4.496, 8.807], [4.897, 7.563, 8.302], [6.797, 5.414, 5.036], [3.432, 6.408, 9.614], [10.143, 7.336, 8.479], [0.335, 5.324, 6.297], [4.856, 8.099, 2.579], [3.398, 7.325, 4.975], [10.466, 4.998, 8.303], [8.576, 10.776, 8.248], [0.846, 3.749, 9.16], [3.41, 1.671, 11.186], [11.262, 1.427, 6.957], [6.263, 11.306, 8.487], [5.021, 3.656, 9.929], [11.366, 1.547, 9.315], [9.845, 9.335, 5.417], [6.284, 9.098, 0.235], [1.608, 3.171, 6.995], [4.885, 9.686, 7.454], [4.898, 5.477, 0.994], [6.591, 3.736, 6.626], [3.978, 0.778, 5.726], [2.691, 6.232, 2.988], [8.807, 3.237, 8.423], [4.667, 4.67, 5.486], [7.869, 0.596, 6.389], [1.844, 0.191, 9.039], [6.239, 0.558, 10.794], [3.396, 1.636, 3.661], [3.665, 6.061, 7.1], [5.548, 9.494, 5.173], [6.117, 2.828, 1.288], [1.648, 7.161, 6.946], [7.431, 7.198, 6.231], [0.488, 7.715, 4.204], [1.448, 0.393, 1.671], [7.737, 10.244, 4.945], [1.943, 8.844, 1.778], [8.137, 8.406, 2.317], [7.015, 6.814, 8.472], [0.639, 8.64, 8.411], [0.062, 10.401, 6.706], [9.086, 1.197, 9.695], [4.316, 10.755, 1.571], [2.805, 10.686, 7.048]]}}, "run_times": ["melt and quenches on learned NEPs in LAMMPS, and an anneal on PET-MAD-S 1.6, 6 runs (118 to 123 atoms): 3,126 to 3,483 s each on 4 vCPUs (Intel Xeon).", "r²SCAN+rVV10 relaxation in VASP, 5 runs (118 to 123 atoms): 382 to 740 s each on 16 vCPUs (AMD EPYC, Intel Xeon).", "r²SCAN response to a field in VASP, with no result: 55 s on 16 vCPUs (Intel Xeon).", "r²SCAN+rVV10 elastic constants in VASP, 5 runs (118 to 123 atoms): 583 to 1,111 s each on 16 vCPUs (AMD EPYC, Intel Xeon).", "HSE06 levels in VASP, 3 runs (118 atoms): 94 to 127 s each on 16 vCPUs (AMD EPYC, Intel Xeon).", "r²SCAN optical spectrum in VASP, 3 runs (118 atoms): 544 to 735 s each on 16 vCPUs (AMD EPYC, Intel Xeon).", "r²SCAN response to a field in VASP, 2 runs (118 atoms): 1,307 to 1,913 s each on 16 vCPUs (AMD EPYC).", "r²SCAN+rVV10 force constants in VASP, 2 runs (118 atoms): 460 to 540 s each on 16 vCPUs (AMD EPYC, Intel Xeon)."]}